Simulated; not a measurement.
{"formula": "KH4C2PO6", "space_group": "P2_1", "property": "Pockels effect", "method": {"name": "r²SCAN perturbation theory for χ⁽²⁾, the Raman tensors, the Born charges and the vibrations at Γ, in a clamped cell at 0 K and at low optical frequency", "program": "The DFT code, with our own scripts for combining those by Veithen, Gonze and Ghosez's formula", "known_error": "The error of these figures isn't known, since our tests against measurement counted no such run."}, "notes": ["The groups that contain hydrogen are held in one orientation here. In a real crystal such groups often turn or are disordered, which can average their share of the effect away.", "The remaining notes are on the crystal's structure and ground state.", "The gap in r²SCAN is typically 20 to 30% too narrow, by our tests."], "caution": "Some of these results are doubtful; see the notes after them.", "values": {"largest_r_pm_per_V": null, "largest_n3r_pm_per_V": null, "largest_n3r_over_the_permittivity_along_the_field_pm_per_V": null}, "structure": {"cell": {"a": 7.89, "b": 4.591, "c": 8.589, "beta": 100.09}, "sites": [["K", "2a", 0.2136, 0, 0.0305], ["H", "2a", 0.0492, 0.3714, 0.7137], ["H", "2a", 0.2142, 0.2611, 0.4991], ["H", "2a", 0.3813, 0.3989, 0.4077], ["H", "2a", 0.4781, 0.1029, 0.792], ["C", "2a", 0.1343, 0.5863, 0.33], ["C", "2a", 0.2691, 0.4602, 0.4583], ["P", "2a", 0.3692, 0.5536, 0.7617], ["O", "2a", 0.0579, 0.8196, 0.3699], ["O", "2a", 0.1012, 0.4705, 0.199], ["O", "2a", 0.2129, 0.4367, 0.8205], ["O", "2a", 0.318, 0.6643, 0.583], ["O", "2a", 0.4549, 0.8095, 0.8524], ["O", "2a", 0.4941, 0.8078, 0.2454]], "relaxed_in": "r²SCAN", "starting_structure": "a measured one from the Crystallography Open Database"}, "ground_state": {"method": "r²SCAN", "program": "dft", "energy_above_hull_meV_per_atom": 101, "magnetic_order": "none"}, "notes_on_the_results": {"notes": ["This run failed a check, so its figures are only in these notes, as calculated, and aren't given as values. Most of the result comes from the ions, and a proton lies in a short hydrogen bond. Harmonic vibrations describe such a bond poorly, since they leave out the proton's zero-point motion and tunnelling.", "The electrons' response keeps r²SCAN's own gap, which is about 5.8 eV on its k-mesh, though a mesh can miss the band edges. The cell is clamped, as above its acoustic resonances, so the part that a piezoelectric strain adds is left out.", "r in pm/V, with its electrons' and its ions' parts in brackets, and x along a, y along b and z normal to both: r₂₂ = +2.30 (−0.08, +2.38), r₁₂ = −0.78 (−0.06, −0.72), r₆₁ = −0.75 (−0.06, −0.69), r₄₁ = −0.62 (+0.02, −0.64), r₅₂ = −0.52 (+0.02, −0.54), r₆₃ = −0.40 (+0.02, −0.42), and the other independent entries are smaller.", "The largest coefficient for any polarisation of the light and direction of the field is 2.30 pm/V, for light polarised along b and a field along b. The clamped permittivity along that field is 5.86.", "Of that coefficient, taken as positive, the electrons give −0.08 pm/V and the ions +2.38. The ions' largest part comes from the vibration at 2454 cm⁻¹ (+0.56 pm/V, with its kinetic energy 91% on H).", "The electrons' refractive index n at low frequency is 1.485 for light polarised at θ = 62° from z and φ = 180° from x; 1.528 along b; 1.544 at θ = 28° from z and φ = 0° from x (x lies along a, and z is normal to a and b). A field E changes the refractive index n by −n³rE/2.", "The product n³r reaches 8.21 pm/V, for about the same light and field as r.", "The ratio of n³r to the clamped permittivity along the field reaches 1.40 pm/V, for about the same light and field as r.", "A proton lies in a short hydrogen bond, which harmonic vibrations describe poorly, so the ions' part is rough."]}, "run_times": {"this_property": ["r²SCAN DFPT Raman tensors and χ⁽²⁾ with their ground state (28 atoms, 16 k-points, 36-point k-mesh for the density and further k-points of its own for the field's response): 30 s on 16 vCPUs (AMD EPYC).", "r²SCAN DFPT Γ-point phonons, permittivity and Born charges with their ground state (28 atoms, 32 k-points, further k-points of its own for the field's response): 52 s on 16 vCPUs (AMD EPYC).", "Together these used 22 vCPU-minutes."]}}